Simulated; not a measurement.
{"formula": "Sr6Cr2RuO12", "space_group": "C2/m", "property": "surface energy and work function", "of": {"face": "(1 1 0)", "terminations": ["O, with Sr at 0.25 Å, O at 0.58 Å, CrO at 0.84 Å, O at 1.12 Å, Sr at 1.43 Å, O at 1.68 Å, Sr at 1.92 Å, O at 2.27 Å and RuO at 2.54 Å beneath it as cut", "Sr, with O at 0.33 Å, CrO at 0.59 Å, O at 0.87 Å, Sr at 1.18 Å, O at 1.43 Å, Sr at 1.67 Å, O at 2.02 Å and RuO at 2.29 Å beneath it as cut"]}, "method": {"name": "r²SCAN on a slab", "program": "dft", "known_error": "In our r²SCAN tests on four faces of Fe and Ni, work functions were 0.25 to 1.0 eV too low, and Fe's mean surface energy matched measurement; other magnets' are untested."}, "notes": ["The slab was started in the crystal's magnetic order, and no other was tried at the face.", "The surface stress is rough: in our test on one face of a metal, it went from 0.8 to 1.9 N/m with the mesh and the thickness.", "The moments are sizes, for each element's outermost atoms, however deep those lie. Each is within a sphere whose radius is about 0.4 of its atom's shortest bond, so a change in that bond at the face changes the value by that alone.", "The cut breaks 25.7 Sr–O (2.63 to 2.71 Å) and 5.5 Cr–O (1.89 to 1.90 Å) bonds per nm², for the two new faces together.", "The slab's two sides differ, so its energy and stress are their means, and any pair of numbers is in the order of the terminations.", "The slab's atoms weren't shaken in DFT, so any distortion that orders the orbitals at the face may have been missed. In our tests with a U on six faces whose ions have a choice of orbitals, shaking lowered two surface energies, by 12 and 23%.", "The slab is bare and stoichiometric. A learned potential (PET-OMat) chose its cut and starting positions, from which r²SCAN relaxed it, with its middle held. A reconstruction may have been missed, and no other thickness was tried.", "The remaining notes are on the crystal's structure and ground state.", "Without a U, r²SCAN can turn an insulating oxide or halide with moments into a metal.", "r²SCAN can give a metal moments that are too large, or that the real one lacks, and can choose the wrong order."], "caution": "Some of these results are doubtful; see the notes after them.", "structure": {"cell": {"a": 16.181, "b": 5.393, "c": 6.891, "beta": 113.02}, "sites": [["Sr", "4i", 0.1213, 0, 0.7099], ["Sr", "4i", 0.2186, 0, 0.2937], ["Sr", "4i", 0.451, 0, 0.7048], ["Cr", "4i", 0.3321, 0, 0.9995], ["Ru", "2a", 0, 0, 0], ["O", "4e", 0.25, 0.25, 0], ["O", "4i", 0.0525, 0, 0.3171], ["O", "4i", 0.2798, 0, 0.6832], ["O", "4i", 0.3858, 0, 0.3177], ["O", "8j", 0.0842, 0.2523, 1.0002]], "relaxed_in": "r²SCAN", "starting_structure": "a guess, made by putting other elements into another crystal's structure, and relaxing or resizing it with learned potentials", "slab": {"atoms": 63, "thickness_A": 15.2, "surface_cell": {"a": 6.89, "b": 8.53, "gamma": 111.8}}}, "values": {"mean_surface_energy_J_per_m2": 1.1, "work_function_eV": [3.77, 2.82], "mean_tensile_surface_stress_averaged_over_directions_N_per_m": 0.4, "outer_atoms_move_out_from_slab_middle_A": [{"O": 0.54}, {"Sr": -0.13}], "moment_within_spheres_of_topmost_atoms_μB": [{"Cr": 0.75, "Ru": 1.34}, {"Cr": 1.45, "Ru": 1.12}], "their_moment_within_spheres_in_the_crystal_μB": [{"Cr": 1.86, "Ru": 1.35}, {"Cr": 1.86, "Ru": 1.35}]}, "ground_state": {"method": "r²SCAN", "program": "dft", "energy_above_hull_meV_per_atom": 3, "magnetic_order": "ferrimagnetic", "kind_of_order_is_decided_in_this_method": false}, "notes_on_the_results": {"notes": ["Relaxing moves O atoms by up to 1.4 Å, so the values are of a face that has rearranged, and may no longer end as it was cut.", "In r²SCAN+U (U = 1 eV on Cr) the crystal has a gap of 0.16 eV. Here it's relaxed and cut without the U, which our slabs keep only for closed shells, or for magnets with a clear gap. The slab's d or f electrons may still have settled in other orbitals than the crystal's, which isn't checked directly.", "The remaining notes are on the crystal's structure and ground state.", "The magnetic order is undecided, since the lowest states are too close to rank with confidence.", "The ground state's Fermi level lies about 0.3 eV below a gap of about 0.5 eV, with 1 hole between them for every 21 atoms.", "The ground state leaves out spin–orbit coupling, which is strong on Ru, and can change or remove the moments, and with them the order and any gap."]}, "run_times": {"this_property": ["The learned potential PET-OMat, first guess at the structure, which DFT may not use (21 atoms): 9 s on 4 vCPUs (AMD EPYC).", "The learned potential PET-OMat, screening and relaxations of candidate slabs, 4 runs: from 77 s (at most 96 atoms, 1 face) to 6.7 min (at most 96 atoms, 16 faces) on 16 vCPUs (AMD EPYC), summing to 12 min.", "r²SCAN relaxation in a fixed cell, 3 runs (spin-polarised, cell with vacuum): from 94 s (42 atoms, 49 k-points, 7 steps) to 13 min (63 atoms, 30 k-points, 11 steps) on 16 vCPUs, summing to 17 min.", "r²SCAN single point, 6 runs (spin-polarised): from 75 s (21 atoms, 11×11×11 k-mesh) to 9.0 min (63 atoms, 56 k-points, cell with vacuum) on 16 vCPUs, summing to 27 min.", "r²SCAN single point with band energies (42 atoms, 88 k-points, bands at 22 k-points, spin-polarised, cell with vacuum): 8.5 min on 16 vCPUs (Intel Xeon).", "Together these used 17 vCPU-hours.", "These runs were for 3 cuts of its faces together."]}}